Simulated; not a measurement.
{"formula": "BaCrF5", "space_group": "P2_12_12_1", "property": "lattice thermal conductivity", "of": {"temperature_K": 300}, "method": {"name": "the phonons' Boltzmann equation with three-phonon, four-phonon and isotope scattering but none by spins, and wave-like tunnelling between branches, on forces from r²SCAN+U", "program": "The DFT code, phono3py 4.13 and FourPhonon 1.3, with our own scripts for the force constants", "known_error": "In our test of r²SCAN near 300 K on 44 crystals that are bonded in three dimensions, it lay typically 13% above single crystals' measured values and 50% above polycrystals', and one in ten was off by a factor of 2. None of those was a metal or a magnet, or held hydrogen."}, "notes": ["The crystal is taken as perfectly ordered, and any mixing of its elements on one kind of site, as in a solid solution, would usually lower the conductivity, and greatly if their masses differ widely.", "The conductivity is a mean over directions, for the perfect lattice as it is at 0 K, whether or not that survives to this temperature.", "The force constants were fitted to the forces in 70 randomly displaced supercells, with Born charges found by perturbation theory with PBEsol+U, on the crystal as relaxed in that, with a U of 2.8 eV on Cr.", "The forces are those of the antiferromagnetic state that was calculated, at 0 K. Heat that the spins carry is left out, and so is their scattering of phonons. That scattering would lower the lattice's part, above all where the spins are disordered. In our test at 300 K, MnF₂, MnO and MnTe, and NiO and Fe₂O₃ with a U, came out at 0.7 to 1.4 times their measured conductivities, but Cr₂O₃ at 3.4 times.", "The strongest bonds set the cubic forces' share, which says little of a loosely held atom.", "The carriers' medians are weighted by the heat that each mode carries, and that of the free path needn't be the product of the other two. These medians follow whichever modes still carry the heat, so more scattering can raise them.", "Branches are counted from the lowest at each wavevector.", "The phonons' mesh has 189 wavevectors, and a listed mode's share of the heat is that of all its equivalent wavevectors together. The modes nearest Γ also stand for the longer waves that the mesh misses, so their shares, and those of the lowest frequencies, depend on the mesh.", "Tunnelling between branches is in the conductivity, and is left out of the shares of the heat and of the medians.", "The grains' walls are taken to scatter every phonon. The values by axis within one grain have the bulk crystal's tunnelling.", "The heat capacity and the diffusivity too are the vibrations' alone.", "Wavevectors q are in the reciprocal axes of the conventional cell.", "The remaining notes are on the crystal's structure and ground state.", "In our tests on five chlorides and bromides, the gap in r²SCAN with a U was up to 1.5 eV too narrow. We have tested no fluoride, whose gap may be several eV too narrow.", "r²SCAN+U can choose the wrong magnetic order, or give one to a crystal that really has none."], "structure": {"cell": {"a": 4.911, "b": 5.71, "c": 13.941}, "sites": [["Ba", "4a", 0.2284, 0.1592, 0.1583], ["Cr", "4a", 0.1727, 0.1459, 0.4156], ["F", "4a", 0.0139, 0.8702, 0.0021], ["F", "4a", 0.0236, 0.8954, 0.4862], ["F", "4a", 0.1282, 0.6506, 0.1684], ["F", "4a", 0.174, 0.0743, 0.8297], ["F", "4a", 0.1937, 0.6019, 0.8393]], "relaxed_in": "r²SCAN+U (U = 1 eV on Cr)", "starting_structure": "a calculated one from the Materials Project"}, "values": {"conductivity_W_per_m_K": 1.3, "conductivity_by_axis_W_per_m_K": {"a": 1.3, "b": 1.3, "c": 1.4}, "isotopically_pure_conductivity_W_per_m_K": 1.3, "conductivity_in_100_nm_grains_W_per_m_K": 1.2, "conductivity_by_axis_within_one_100_nm_grain_W_per_m_K": {"a": 1.2, "b": 1.1, "c": 1.2}, "frequency_below_which_heat_is_carried_in_100_nm_grains_cm-1": {"50%": 49, "90%": 225}, "percent_of_heat_by_the_lowest_three_branches_in_100_nm_grains": 52, "lattice_thermal_diffusivity_mm2_per_s": 0.52, "isochoric_heat_capacity_MJ_per_m3_K": 2.5, "heat_carriers": {"median_free_path_nm": 9.7, "median_speed_km_per_s": 2.1, "median_lifetime_ps": 4.3, "percent_of_heat_capacity_that_carries_half_the_heat": 0.88}, "frequency_below_which_heat_is_carried_cm-1": {"50%": 46, "90%": 174}, "percent_of_heat_by_frequency_cm-1": {"0 to 50": 60, "50 to 100": 23, "100 to 150": 5, "150 to 200": 2, "200 to 250": 1, "250 to 300": 2, "300 to 350": 1, "350 to 400": 0, "over 400": 5}, "percent_of_heat_by_branch": {"1": 24, "2": 21, "3": 11, "4": 5, "5": 14, "6": 1, "7 to 84": 23}, "modes_that_carry_the_most_heat": [{"branch": 1, "at": "q = (0, 1/7, 0)", "equivalent_wavevectors": 2, "frequency_cm-1": 19, "speed_km_per_s": 2.3, "lifetime_ps": 31, "percent_of_heat": 3.6}, {"branch": 2, "at": "q = (0, 0, 1/3)", "equivalent_wavevectors": 2, "frequency_cm-1": 18, "speed_km_per_s": 2.2, "lifetime_ps": 30, "percent_of_heat": 3.4}, {"branch": 5, "at": "q = (0, 0, 1/3)", "equivalent_wavevectors": 2, "frequency_cm-1": 40, "speed_km_per_s": 4.7, "lifetime_ps": 6.6, "percent_of_heat": 3.3}, {"branch": 5, "at": "q = (0, 1/7, 1/3)", "equivalent_wavevectors": 4, "frequency_cm-1": 50, "speed_km_per_s": 4.1, "lifetime_ps": 5.2, "percent_of_heat": 3.2}, {"branch": 5, "at": "q = (1/9, 0, 1/3)", "equivalent_wavevectors": 4, "frequency_cm-1": 46, "speed_km_per_s": 4.0, "lifetime_ps": 4.8, "percent_of_heat": 2.8}, {"branch": 1, "at": "q = (1/9, 1/7, 1/3)", "equivalent_wavevectors": 8, "frequency_cm-1": 27, "speed_km_per_s": 2.1, "lifetime_ps": 7.4, "percent_of_heat": 2.2}, {"branch": 1, "at": "q = (0, 0, 1/3)", "equivalent_wavevectors": 2, "frequency_cm-1": 17, "speed_km_per_s": 2.0, "lifetime_ps": 23, "percent_of_heat": 2.1}, {"branch": 2, "at": "q = (1/9, 1/7, 0)", "equivalent_wavevectors": 4, "frequency_cm-1": 25, "speed_km_per_s": 2.1, "lifetime_ps": 13, "percent_of_heat": 2.1}], "heat_capacity_weighted_anharmonic_linewidth_percent_of_frequency": 3.4, "cubic_forces_at_classical_thermal_displacements_percent_of_harmonic": 19, "four_phonon_percent_of_heat_carrying_phonons_scattering": 11, "tunnelling_percent_of_conductivity": 25}, "ground_state": {"method": "r²SCAN+U", "program": "dft", "energy_above_hull_meV_per_atom": 0, "magnetic_order": "antiferromagnetic"}, "notes_on_the_results": {"notes": ["The conductivity would be 10% higher without four-phonon scattering, and unchanged in the relaxation-time approximation.", "Our own correction for the longest sound waves, which phono3py's mesh samples poorly, gives 13% of the conductivity.", "Tunnelling isn't calculated again for the mean values without four-phonon scattering, with one isotope of each element and in grains, but is held at 0.32 W/(m K).", "By the fitted force constants, the lowest optical mode at Γ is 39 cm⁻¹, moving the atoms mostly along a, with 40% of its kinetic energy on Ba, 38% on F and 22% on Cr; and the lowest mode of the waves that double the cell, at q = (0, 0, 1/2), is 25 cm⁻¹, moving the atoms mostly along a, with 47% of its kinetic energy on Ba, 34% on F and 19% on Cr. Under 40 cm⁻¹ the fit can be off by tens of cm⁻¹, and can hide a weak instability.", "A separate calculation of its harmonic spectrum, by frozen waves, found no imaginary mode at its own wavevectors."]}, "run_times": {"this_property": ["Drawing of randomly displaced supercells: 2 s on 4 vCPUs (AMD EPYC).", "r²SCAN+U single point, 74 runs (spin-polarised): from 17 s (84 atoms, 3 k-points) to 95 s (140 atoms, 6 k-points) on 16 vCPUs (AMD EPYC), summing to 47 min.", "PBEsol+U single point (28 atoms, 24 k-points, spin-polarised): 30 s on 4 vCPUs (AMD EPYC).", "PBEsol+U single point (28 atoms, 100 k-points, spin-polarised): 37 s on 16 vCPUs (AMD EPYC).", "PBEsol+U relaxation (28 atoms, 24 k-points, spin-polarised, 5 steps): 25 s on 16 vCPUs (AMD EPYC).", "PBEsol+U single point with band energies, 2 runs (28 atoms, 100 k-points, spin-polarised): 89 s (bands at 57 k-points) and 1.8 min (bands at 109 k-points) on 16 vCPUs (AMD EPYC).", "PBEsol+U DFPT permittivity and Born charges with their ground state (28 atoms, 24 k-points, spin-polarised): 8.0 min on 16 vCPUs (AMD EPYC).", "phono3py and FourPhonon, phonon Boltzmann transport with three-phonon scattering and randomly sampled four-phonon processes, after a fit of force constants to given forces (28 atoms, 189 three-phonon q-points): 8.7 min on 16 vCPUs (AMD EPYC).", "Together these used 18 vCPU-hours."]}}